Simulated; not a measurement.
{"formula": "Sr2AgGa3", "space_group": "Pmm2", "property": "electric field gradients and quadrupole couplings", "method": {"name": "r²SCAN", "program": "dft", "known_error": "In our tests on 74 crystals, none a known magnet or with a U, 83 quadrupole couplings lay typically 10% from the measured ones, but small ones can be far off, and in four salts with nearly degenerate d orbitals Fe's Mössbauer splittings were mostly 1.6 to 3 times too large."}, "notes": ["The gradients are for atoms at rest. Vzz is the tensor's principal value of largest size. A coupling is the size of eQVzz/h, for the isotope's tabulated quadrupole moment Q (Stone, IAEA, INDC(NDS)-0833, 2021). A site's number counts its element's sites in the structure's order.", "The gradients are those of the magnetic state, whose order, uneven filling of the orbitals or slight distortion can give a site a gradient or an asymmetry that the structure's symmetry forbids. Where it makes a site's atoms differ, the largest is given. An NQR line leaves out the hyperfine field of that order, which would split it."], "caution": "Some of these results are doubtful; see the notes after them.", "structure": {"cell": {"a": 4.497, "b": 4.393, "c": 7.877}, "sites": [["Sr", "1a", 0, 0, 0], ["Sr", "1b", 0, 0.5, 0.4941], ["Ag", "1c", 0.5, 0, 0.6592], ["Ga", "1c", 0.5, 0, 0.3237], ["Ga", "1d", 0.5, 0.5, 0.1635], ["Ga", "1d", 0.5, 0.5, 0.8401]], "relaxed_in": "r²SCAN", "starting_structure": "a calculated one from the Alexandria database"}, "values": {"sites": {"Sr1": {"Vzz_1e21_V_per_m2": 1.37, "asymmetry": 0.78, "isotope": "87Sr", "quadrupole_coupling_size_MHz": 10.1, "highest_NQR_line_MHz": 1.59}, "Sr2": {"Vzz_1e21_V_per_m2": -1.37, "asymmetry": 0.59, "isotope": "87Sr", "quadrupole_coupling_size_MHz": 10.1, "highest_NQR_line_MHz": 1.63}, "Ag": {"Vzz_1e21_V_per_m2": 14.8, "asymmetry": 0.64}, "Ga1": {"Vzz_1e21_V_per_m2": 6.7, "asymmetry": 0.02, "Vzz_axis": "along a", "isotope": "69Ga", "quadrupole_coupling_size_MHz": 27.7, "highest_NQR_line_MHz": 13.9}, "Ga2": {"Vzz_1e21_V_per_m2": 5.35, "asymmetry": 0.6, "Vzz_axis": "along a", "isotope": "69Ga", "quadrupole_coupling_size_MHz": 22.1, "highest_NQR_line_MHz": 11.7}, "Ga3": {"Vzz_1e21_V_per_m2": 5.51, "asymmetry": 0.71, "Vzz_axis": "along a", "isotope": "69Ga", "quadrupole_coupling_size_MHz": 22.8, "highest_NQR_line_MHz": 12.3}}}, "ground_state": {"method": "r²SCAN", "program": "dft", "energy_above_hull_meV_per_atom": 41, "magnetic_order": "antiferromagnetic"}, "notes_on_the_results": {"notes": ["By Löwdin's projections, Ga1's p orbital along the axis of Vzz holds 0.76 electrons, and the two across it 0.82 each on average; Ga2's p orbital along the axis of Vzz holds 0.76 electrons, and the two across it 0.76 each on average; Ga3's p orbital along the axis of Vzz holds 0.77 electrons, and the two across it 0.82 each on average. These counts move charge from anions to cations, so they compare only between sites with like neighbours, and to about 0.03 electron. In our tests an imbalance of under 0.2 electron followed the gradient poorly.", "At Sr1, Sr2 and Ag, a coarser mesh of k-points may change the gradient by up to a quarter, or by 0.04 × 10²¹ V/m² where it is small.", "The remaining notes are on the crystal's structure and ground state.", "Only some starts reach its moments, and DFT often gives such a metal moments that the real one lacks, so this one's may not be real."]}, "run_times": {"this_property": ["r²SCAN single point with electric field gradients, 2 runs (12 atoms, spin-polarised): 45 s (288 k-points) and 70 s (600 k-points) on 16 vCPUs (AMD EPYC).", "r²SCAN single point (12 atoms, 288 k-points, spin-polarised): 60 s on 16 vCPUs (AMD EPYC).", "Together these used 47 vCPU-minutes."]}}